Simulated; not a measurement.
{"formula": "Sr2CuIO6", "space_group": "I4/m", "property": "Bader charges", "method": {"name": "r²SCAN, with Bader's analysis of the density", "program": "our DFT code", "known_error": "In our tests on over 100 crystals, our DFT code's and VASP's mean charges of an element differed by 0.01 e in the median, and by about 0.3 e at most, in perchlorates, where our DFT code's match a calculation with all the electrons."}, "notes": ["A Bader charge is not an oxidation state: in a salt it's usually smaller, and in an alloy it also counts how the atoms share the space.", "Our own script averages the atoms' charges, and gives any maximum of the density on a bond between two like atoms of a non-metal or metalloid to those atoms.", "Electrons between the atoms, as in an electride, count as an atom's unless the density has a maximum there.", "The values leave out spin–orbit coupling.", "The remaining notes are on the crystal's structure and ground state.", "Without a U, r²SCAN can turn an insulating oxide or halide with moments into a metal.", "r²SCAN can give a metal moments that are too large, or that the real one lacks, and can choose the wrong order."], "caution": "The crystal's structure or ground state is in some doubt; see the notes after the results.", "structure": {"cell": {"a": 5.593, "c": 8.221}, "sites": [["Sr", "4d", 0, 0.5, 0.25], ["Cu", "2a", 0, 0, 0], ["I", "2b", 0, 0, 0.5], ["O", "4e", 0, 0, 0.2648], ["O", "8h", 0.2172, 0.3019, 0]], "relaxed_in": "r²SCAN", "starting_structure": "a calculated one from the Open Quantum Materials Database"}, "values": {"mean_charges_e": {"Sr": 1.65, "Cu": 1.04, "I": 3.25, "O": -1.27}, "mean_basin_volumes_Å3": {"Sr": 16.2, "Cu": 9.4, "I": 9.3, "O": 12.9}}, "ground_state": {"method": "r²SCAN", "program": "our DFT code", "energy_above_hull_meV_per_atom": 73, "magnetic_order": "ferromagnetic", "kind_of_order_is_decided_in_this_method": false}, "notes_on_the_results": {"notes": ["The remaining notes are on the crystal's structure and ground state.", "The magnetic order is undecided, since no order with opposed spins was tried."]}, "run_times": {"this_property": ["Our DFT code, r²SCAN single point with Bader charges (10 atoms, 9×9×9 k-mesh, spin-polarised): 16 s on 16 vCPUs (AMD EPYC)."]}}